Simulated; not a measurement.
{"formula": "La4GeS3", "space_group": "I4/mmm", "property": "plasma frequency and Fermi velocity", "method": {"name": "r²SCAN+rVV10", "program": "The DFT code and BoltzTraP2 26.3.1", "known_error": "In our tests on 28 metals, its plasma frequencies missed the measured ones by 13% in the median and were mostly too high, most of all in the magnets Fe and FeSn, at 1.7 and 2.6 times the measured."}, "notes": ["BoltzTraP2 interpolated the bands from 100 irreducible k-points. The sums over the Fermi surface are at 300 K, without spin–orbit coupling. The plasma frequency is Drude's, unscreened. All electrons are taken to have one mean free path λ, which isn't calculated. Correlations that make electrons heavier are left out."], "caution": "The crystal's structure or ground state is in some doubt; see the notes after the results.", "values": {"plasma_frequency_eV": 3.73, "rms_fermi_velocity_1e5_m_per_s": 6.13, "resistivity_times_mean_free_path_1e-16_ohm_m2": 22.4, "lowest_plasma_frequency_eV": 3.45, "highest_plasma_frequency_eV": 3.87, "resistivity_times_mean_free_path_along_best_axis_1e-16_ohm_m2": 21.1, "resistivity_times_mean_free_path_along_worst_axis_1e-16_ohm_m2": 25.4}, "structure": {"cell": {"a": 5.969, "c": 11.965}, "sites": [["La", "4c", 0, 0.5, 0], ["La", "4e", 0, 0, 0.2512], ["Ge", "2a", 0, 0, 0], ["S", "2b", 0, 0, 0.5], ["S", "4d", 0, 0.5, 0.25]], "relaxed_in": "r²SCAN+rVV10", "starting_structure": "a calculated one, made by putting other elements into a structure from the Materials Project or the Crystallography Open Database and relaxing it with the learned potential PET-OMat"}, "ground_state": {"method": "r²SCAN+rVV10", "program": "dft", "energy_above_hull_meV_per_atom": 0, "magnetic_order": "none"}, "notes_on_the_results": {"notes": ["The plasma frequency is 3.87 eV in the ab plane and 3.45 along c, with a root mean square of 3.73. On their own k-mesh, these sums have 0.38 states per eV and atom at the Fermi level.", "The resistivity times λ is 21.1 × 10⁻¹⁶ Ω m² in the ab plane and 25.4 along c, with a harmonic mean of 22.4.", "The remaining notes are on the crystal's structure and ground state.", "Learned potentials relaxed some other structures of this formula and put them higher, and DFT didn't calculate them, so one may still be lower."]}, "run_times": {"this_property": ["r²SCAN+rVV10 single point with band energies (8 atoms, 200 k-points, bands at 46 k-points): 21 s on 4 vCPUs (AMD EPYC).", "r²SCAN+rVV10 single point with band energies, 2 runs (8 atoms, 200 k-points): 12 s (bands at 100 k-points) and 18 s (bands at 320 k-points) on 16 vCPUs (AMD EPYC).", "BoltzTraP2, band interpolation and Boltzmann transport, 2 runs (8 atoms, 4 bands): 5 s (46 irreducible k-points) and 5 s (100 irreducible k-points) on 4 vCPUs (Intel Xeon).", "Together these used 10 vCPU-minutes."]}}